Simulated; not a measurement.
{"formula": "Pt3Cu2", "space_group": "R-3m", "property": "electric field gradients and quadrupole couplings", "method": {"name": "r²SCAN", "program": "our DFT code", "known_error": "In our tests on 74 crystals, 83 quadrupole couplings of various elements lay typically 10% from the measured ones, and within 25% four times in five, though small ones can be far off."}, "notes": ["The gradients are for atoms at rest. Vzz is the tensor's principal value of largest size. A coupling is the size of eQVzz/h, for the isotope's tabulated quadrupole moment Q (Stone, IAEA, INDC(NDS)-0833, 2021). A site's number counts its element's sites in the structure's order. The gradients are calculated with harder PAW data than usual, which can change the gradients at elements other than Pt by about a tenth.", "Spin–orbit coupling is left out, which can move the gradients at and beside Pt. In our tests it moved some heavy elements' by next to nothing, and Bi's in Bi₂Se₃ by over half."], "caution": "Some of these results are doubtful; see the notes after them.", "structure": {"cell": {"a": 2.72, "c": 32.683}, "sites": [["Pt", "3a", 0, 0, 0], ["Pt", "6c", 0, 0, 0.2038], ["Cu", "6c", 0, 0, 0.3984]], "relaxed_in": "r²SCAN", "starting_structure": "a calculated one from the Alexandria database"}, "values": {"sites": {"Cu": {"Vzz_1e21_V_per_m2": -2.08, "asymmetry": 0.0, "isotope": "63Cu", "quadrupole_coupling_size_MHz": 11.0, "highest_NQR_line_MHz": 5.52}}}, "ground_state": {"method": "r²SCAN", "program": "our DFT code", "energy_above_hull_meV_per_atom": 19, "magnetic_order": "none"}, "notes_on_the_results": {"notes": ["At Pt1, a coarser mesh of k-points changes the gradient by 10%.", "At Pt2, a coarser mesh of k-points changes the gradient by 10%.", "By Löwdin's projections, Pt1's d orbitals hold 9.07 electrons, and dxy + dx²−y² − (dxz + dyz)/2 − dz² is −0.25, with z along the axis of Vzz; Pt2's d orbitals hold 9.03 electrons, and dxy + dx²−y² − (dxz + dyz)/2 − dz² is −0.25, with z along the axis of Vzz. These counts move charge from anions to cations, so they compare only between sites with like neighbours, and to about 0.03 electron. A positive imbalance makes Vzz more positive, but uneven p orbitals, which aren't counted, often outweigh it.", "The gradient at Pt1 and Pt2 is what is left of large parts that cancel. In our repeats of gradients over 0.3 × 10²¹ V/m² that passed our other checks, our DFT code's and VASP's sizes differed by over a quarter at 3 of 36 sites of Pd and 12 of 55 of Pt.", "At Cu, a coarser mesh of k-points may change the gradient by up to a quarter, or by 0.04 × 10²¹ V/m² where it is small."]}, "run_times": {"this_property": ["Our DFT code, r²SCAN single point with electric field gradients (5 atoms, 5,400 k-points, 800 eV cutoff): 16 s on 16 vCPUs (AMD EPYC).", "Our DFT code, r²SCAN single point with electric field gradients (5 atoms, 2,738 k-points, 800 eV cutoff): 47 s on 4 vCPUs (AMD EPYC).", "Our DFT code, r²SCAN single point (5 atoms, 1,568 k-points): 15 s on 4 vCPUs (AMD EPYC).", "Together these used 8.4 vCPU-minutes."]}}